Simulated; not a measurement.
{"formula": "MgNiIr", "space_group": "Imma", "property": "orbital make-up of the electronic states", "method": {"name": "r²SCAN, with Löwdin's projections of the states", "program": "our DFT code", "known_error": "In our tests on 61 crystals, our DFT code and VASP agreed within 0.05 eV on a centre and 1 point on a share nine times in ten, but another choice of orbitals often changes a share by 10 to 60% of itself, and typically moves a centre by 0.1 eV, or by 0.3 for an early metal's d and 0.7 for a metal's p."}, "notes": ["Our DFT code projects the states on free atoms' orbitals, made orthogonal by Löwdin's method, and our own script averages over energy, so counts and shares are approximate.", "A shell's centre is the mean energy of the middle 80% of its filled states, over all its element's atoms, and its marks are the means around their 10% and 90% points. Its count includes its share of the bonds, so a formally empty shell has one too.", "Energies are from the Fermi level, and states are counted down to −12 eV. A shell may have gaps between its marks, so its centre is a mean and needn't be a level. Weight in a distant band can pull a mark far out, and the centre too.", "Densities of states are of both spins, and are converged to about 5%, except beside narrow peaks and in dips. Those at the Fermi level are averaged over about 0.1 eV, so beside a steep edge they take in its tail.", "The rest of the states lies in shells that aren't named, such as most elements' outer s, or in no orbital, as between the atoms. Most metals' empty p shells aren't projected on, so their neighbours' counts and shares take in part of that weight.", "These states are calculated without spin–orbit coupling, which would split Ir 5d."], "caution": "The crystal's structure or ground state is in some doubt; see the notes after the results.", "values": {"filled_shells": {"Ni 3d": {"electrons_per_atom": 8.9, "centre_eV": -1.96, "lower_mark_eV": -4.0, "upper_mark_eV": -0.7}, "Ir 5d": {"electrons_per_atom": 8.3, "centre_eV": -3.21, "lower_mark_eV": -5.4, "upper_mark_eV": -0.7}}, "states_at_the_fermi_level_per_eV_per_atom": 0.68, "mean_states_per_eV_per_atom_in_ranges_from_the_fermi_level": {"−1.5 to 0 eV": 1.28, "−0.3 to 0 eV": 0.63, "0 to 0.3 eV": 0.64, "0 to 1.5 eV": 0.59}, "shares_at_the_fermi_level_percent": {"Ir 5d": 48, "Ni 3d": 39, "the rest": 13}, "states_at_the_fermi_level_per_eV_per_atom_of_its_element": {"Ni 3d": 0.79, "Ir 5d": 0.98}}, "structure": {"cell": {"a": 4.794, "b": 5.112, "c": 7.076}, "sites": [["Mg", "4e", 0, 0.25, 0.6261], ["Ni", "4c", 0.25, 0.25, 0.25], ["Ir", "4a", 0, 0, 0]], "relaxed_in": "r²SCAN", "starting_structure": "a calculated one from the Alexandria database"}, "ground_state": {"method": "r²SCAN", "program": "our DFT code", "energy_above_hull_meV_per_atom": 15, "magnetic_order": "ferromagnetic", "kind_of_order_is_decided_in_this_method": false}, "notes_on_the_results": {"notes": ["Within 1.5 eV of the Fermi level the density of states, per eV and atom and averaged over about 0.1 eV, is highest (2.24) at −0.95 eV. It stays above half of that from −2.08 to −0.53 eV, which reaches beyond those 1.5 eV. Within 1.5 eV of the Fermi level it is lowest (0.25) at the upper end of that range.", "The remaining notes are on the crystal's structure and ground state.", "The magnetic order is undecided, since the lowest states are too close to rank with confidence. DFT often gives a metal weak moments that the real one lacks, so this one's may not be real."]}, "run_times": {"this_property": ["Our DFT code, r²SCAN single point with density of states (6 atoms, 10×10×10 k-mesh, 19×19×19 k-mesh for the density of states, spin-polarised): 51 s on 16 vCPUs (AMD EPYC)."]}}